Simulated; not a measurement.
{"formula": "Ta3As", "space_group": "I-4", "property": "orbital make-up of the electronic states", "method": {"name": "r²SCAN, with Löwdin's projections of the states", "program": "our DFT code", "known_error": "In our tests on 61 crystals, our DFT code and VASP agreed within 0.05 eV on a centre and 1 point on a share nine times in ten, but another choice of orbitals often changes a share by 10 to 60% of itself, and typically moves a centre by 0.1 eV, or by 0.3 for an early metal's d and 0.7 for a metal's p."}, "notes": ["Our DFT code projects the states on free atoms' orbitals, made orthogonal by Löwdin's method, and our own script averages over energy, so counts and shares are approximate.", "A shell's centre is the mean energy of the middle 80% of its filled states, over all its element's atoms, and its marks are the means around their 10% and 90% points. Its count includes its share of the bonds, so a formally empty shell has one too.", "Energies are from the Fermi level, and states are counted down to −17 eV. A shell may have gaps between its marks, so its centre is a mean and needn't be a level. Weight in a distant band can pull a mark far out, and the centre too.", "Densities of states are of both spins, and are converged to about 5%, except beside narrow peaks and in dips. Those at the Fermi level are averaged over about 0.1 eV, so beside a steep edge they take in its tail.", "The rest of the states lies in shells that aren't named, such as most elements' outer s, or in no orbital, as between the atoms. Most metals' empty p shells aren't projected on, so their neighbours' counts and shares take in part of that weight.", "These states are calculated without spin–orbit coupling, which would split Ta 5d."], "values": {"filled_shells": {"Ta 5d": {"electrons_per_atom": 4.1, "centre_eV": -2.52, "lower_mark_eV": -6.1, "upper_mark_eV": -0.6}, "As 4s": {"electrons_per_atom": 1.4, "centre_eV": -13.13, "lower_mark_eV": -13.7, "upper_mark_eV": -9.4}, "As 4p": {"electrons_per_atom": 3.6, "centre_eV": -5.44, "lower_mark_eV": -7.2, "upper_mark_eV": -2.8}}, "states_at_the_fermi_level_per_eV_per_atom": 0.48, "mean_states_per_eV_per_atom_in_ranges_from_the_fermi_level": {"−1.5 to 0 eV": 0.65, "−0.3 to 0 eV": 0.52, "0 to 0.3 eV": 0.51, "0 to 1.5 eV": 0.61}, "shares_at_the_fermi_level_percent": {"Ta 5d": 91, "As 4p": 3, "the rest": 6}, "states_at_the_fermi_level_per_eV_per_atom_of_its_element": {"Ta 5d": 0.58, "As 4s": 0.007, "As 4p": 0.055}}, "structure": {"cell": {"a": 10.344, "c": 5.12}, "sites": [["Ta", "8g", 0.0144, 0.1444, 0.2395], ["Ta", "8g", 0.0849, 0.5968, 0.0159], ["Ta", "8g", 0.1904, 0.7159, 0.4965], ["As", "8g", 0.0255, 0.2092, 0.7401]], "relaxed_in": "r²SCAN", "starting_structure": "a calculated one from the Alexandria database"}, "ground_state": {"method": "r²SCAN", "program": "our DFT code", "energy_above_hull_meV_per_atom": 19, "magnetic_order": "none"}, "notes_on_the_results": {"notes": ["Within 1.5 eV of the Fermi level the density of states, per eV and atom and averaged over about 0.1 eV, is highest (0.97) at the lower end of that range. Within 1.5 eV of the Fermi level it is lowest (0.45) at +0.10 eV.", "The remaining notes are on the crystal's structure and ground state.", "The crystal lies 19 meV per atom above another structure of this formula, one from the Materials Project in space group P4_2/n."]}, "run_times": {"this_property": ["Our DFT code, r²SCAN single point with density of states (16 atoms, 8×8×8 k-mesh, 14×14×14 k-mesh for the density of states): 5.8 min on 16 vCPUs (Intel Xeon)."]}}